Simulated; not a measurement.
{"formula": "TiO2", "space_group": "I4_1/amd", "property": "point defect", "of": {"defect": "Ba on Ti's site"}, "method": {"name": "DD-RSH-CAM supercell at one k-point, with the atoms relaxed from where r²SCAN left them after a search in PBEsol, and corrected for its size, with r²SCAN's changes of energy in a larger supercell of 144 atoms", "program": "VASP 6.6.1, with our DFT code for the band gap and the permittivities, and pydefect 0.10.1 for the correction", "known_error": "This sort of defect wasn't checked systematically, but donors' levels deeper than 0.1 eV were 0.4 eV from measured ones on average, and anion vacancies' 0.2 eV; those tests had no larger supercell and no relaxation in the hybrid. This method failed a later check on impurities of many sorts, though it would have passed without the cases in Ge. It missed 6 of 24 measured levels, and we allowed at most a fifth. With each missed one put at a band edge, it was off by 19% of the gap on average, and a guess of mid-gap by 28%. That leaves out 82 more, which it hadn't settled or hadn't been run for. Of the 17 in hosts other than Ge it missed 3, and was off by 14%, against that guess's 25%."}, "notes": ["Charges from +4 to −2 were calculated, in a supercell of 72 atoms whose images lie 9.6 Å apart. There, at one mean-value k-point, away from Γ, VASP relaxed 28 defect structures with PBEsol, and then, with r²SCAN, the best at each charge that the defect held. A relaxation stops, often at its first step in the second functional, once it is predicted to gain under 4 meV more in the first or 8 meV in the second, and that gain is counted. One that runs out of steps may have up to 50 meV left. The size correction (after Kumagai and Oba) uses a static permittivity of 27 to 57 by axis.", "This Ba has no valence electron left to give once the defect's charge is −2, so at 0 and +2 the further holes are on the host's atoms. Only the nearest neighbours are listed, so longer bonds may be left out.", "The remaining notes are on the crystal's structure and ground state.", "The gap in r²SCAN is typically 20 to 30% too narrow, by our tests."], "caution": "Some of these results are doubtful; see the notes after them.", "structure": {"origin_choice": 2, "cell": {"a": 3.778, "c": 9.583}, "sites": [["Ti", "4a", 0, 0.75, 0.125], ["O", "8e", 0, 0.25, 0.0823]], "relaxed_in": "r²SCAN", "starting_structure": "a measured one from the Crystallography Open Database"}, "values": {"host_band_gap_eV": 4.64, "stable_charges": [4, 3, 2, 0, -1, -2], "transition_levels": [{"charges": "+4/+3", "above_valence_band_eV": 1.15, "below_conduction_band_eV": 3.49}, {"charges": "+3/+2", "above_valence_band_eV": 1.94, "below_conduction_band_eV": 2.7}, {"charges": "+2/0", "above_valence_band_eV": 2.05, "below_conduction_band_eV": 2.59}, {"charges": "0/-1", "above_valence_band_eV": 2.79, "below_conduction_band_eV": 1.85}, {"charges": "-1/-2", "above_valence_band_eV": 2.8, "below_conduction_band_eV": 1.84}]}, "ground_state": {"method": "r²SCAN", "program": "our DFT code", "energy_above_hull_meV_per_atom": 0, "magnetic_order": "none"}, "notes_on_the_results": {"notes": ["VASP then relaxed the perfect cell and eight of the defect's structures in DD-RSH-CAM, on the same lattice. The perfect cell's atoms moved by up to 0.02 Å, which gained 0.13 eV, and the defect's structures were given the same moves beforehand. The valence-band top is the perfect cell's highest level, moved by r²SCAN's step from its k-point to the true top. The gap of 4.64 eV is DD-RSH-CAM's by our DFT code on r²SCAN's structure, plus the 0.07 eV by which relaxing widened it at the cell's k-point. DD-RSH-CAM's share of exact exchange falls from 100% at short range to 17% at long range, which is the inverse of the crystal's electronic permittivity, and is half way between at 0.3 Å. Where a band edge is made of d levels whose shell isn't full, DD-RSH-CAM's gap can be far too wide: by 1 to 3 eV in the monoxides from MnO to NiO (Liu et al., 2020, J. Phys.: Condens. Matter 32, 015502). In our tests it is 0.7 eV too wide in TiO₂, whose shell is empty, and in LiCoO₂, whose cobalt has no moment, it is 6.5 eV where HSE06 gives 4.2.", "With r²SCAN, VASP also relaxed the states that are stable or nearly so in a larger supercell, of 144 atoms whose images lie 12.2 Å apart, and corrected them likewise. That changed their energies by +0.15 eV at +4, +0.08 eV at +3, +0.06 eV at +2, −0.04 eV at +1, −0.05 eV at 0, −0.19 eV at −1 and +0.11 eV at −2. DD-RSH-CAM wasn't run in that cell, and its energies at those charges are given the same changes.", "As the Fermi level rises through the gap, the defect's charge goes from +4 to +3, then +2, then 0, then −1, then −2. (+4/+3) lies 1.15 eV above the valence-band top and 3.49 eV below the conduction-band bottom. (+3/+2) lies 1.94 eV above the valence-band top and 2.70 eV below the conduction-band bottom. (+2/0) lies 2.05 eV above the valence-band top and 2.59 eV below the conduction-band bottom. It takes more than one electron at once (negative U), and there the charge +1 lies 0.18 eV higher. (0/−1) lies 2.79 eV above the valence-band top and 1.85 eV below the conduction-band bottom. (−1/−2) lies 2.80 eV above the valence-band top and 1.84 eV below the conduction-band bottom.", "Counting from the valence-band top, the study from r²SCAN's energies, in HSE06's gap of 3.6 eV, has (+4/+3) at 0.76 eV; (+3/0) at 1.28 eV; (0/−2) at 2.03 eV. That puts (+4/+3) 2.88 eV, (+3/0) 2.35 eV and (0/−2) 1.61 eV below HSE06's conduction-band bottom.", "At a charge of −2, it has 6 O at 2.33 to 2.50 Å, where Ti had 6 O at 1.94 to 1.97 Å, and lies 0.5 Å off the site, and 2 O atoms have moved 0.8 Å away from the defect's site. At a charge of −1, with one unpaired electron and 66% of the atoms' spin on one O, it has 6 O at 2.35 to 2.60 Å, where Ti had 6 O at 1.94 to 1.97 Å, and lies 0.7 Å off the site, and 2 O atoms have moved 0.9 to 1.1 Å away from the defect's site. At a charge of 0, it has 6 O at 2.36 to 2.85 Å, where Ti had 6 O at 1.94 to 1.97 Å, and lies 0.9 Å off the site, and one O atom has moved 1.5 Å away from the defect's site, and two O have formed a bond of 1.42 Å. At a charge of +2, it has 6 O at 2.52 to 2.66 Å, where Ti had 6 O at 1.94 to 1.97 Å, and lies 0.9 Å off the site, and 2 O atoms have moved 1.2 to 1.3 Å away from the defect's site, and two O have formed a bond of 1.44 Å. At a charge of +3, with one unpaired electron and 92% of the atoms' spin on two O, it has 9 O at 2.54 to 3.05 Å and 1 Ti at 3.07 Å, where Ti had 6 O at 1.94 to 1.97 Å and 1 Ti at 3.05 Å (of which 1 O is now 3.14 Å away), and lies 1.4 Å off the site, and 2 O atoms have moved 1.4 to 1.6 Å off their sites, and two O have formed a bond of 1.30 Å.", "The defect's own relaxation in DD-RSH-CAM gained 0.33 eV at +4, 0.39 eV at +3, 0.21 eV at +2, 0.23 eV at +1, 0.17 eV at 0, 1.13 eV at −1 and 0.26 eV at −2.", "The following capture's numbers are only for information, and aren't settled, since one of its two states isn't counted as stable. At a charge of +2 the defect can capture an electron from the conduction-band bottom, which frees 2.41 eV. Its luminescence isn't settled, since with the atoms held the charge of +1 didn't stay on the defect, so these numbers are only for information. The atoms then rearrange, by 25.4 amu^½ Å in mass-weighted distance, and give 2.42 eV to phonons, which is more than that, so it gives off no light. Of that relaxation, 0.07 eV is the correction for the cell's size, mostly for the ions' polarisation beyond it. The motion and its forces are only those within the cell. An atom moves by 1.5 Å or more, so that distance is too long if a like site lies nearer. By the forces that set off that motion, the phonons' mean energy is 11 meV, and so the Huang–Rhys factor is 222. The two states' parabolas cross 0.00 eV up, which is the classical barrier to capture without light. Any error in DD-RSH-CAM's gap passes into these energies. This capture is at the level (+2/+1), 2.23 eV above the valence-band top and 2.41 eV below the conduction-band bottom. That isn't among the levels above, since the state at a charge of +1 misses being stable by 0.18 eV where it comes nearest. In that state, with one unpaired electron and 88% of the atoms' spin on two O, it has 6 O at 2.37 to 2.88 Å, where Ti had 6 O at 1.94 to 1.97 Å, and lies 1.0 Å off the site, and one O atom has moved 1.7 Å away from the defect's site, and two O have formed a bond of 1.29 Å.", "At a charge of 0 at least one starting structure didn't settle, or rearranged the whole cell, and is left out.", "The charge −1 is stable by only 0.01 eV, which is within this method's error, so it may not be stable at all.", "The functionals r²SCAN, HSE06 and DD-RSH-CAM agree that this defect can turn positive (a donor level) or negative (an acceptor level), but not on its charges: in r²SCAN it is stable at a charge of +4, +3, 0 and −2; in HSE06 at +4, +3, +2, 0 and −2; in DD-RSH-CAM at +4, +3, +2, 0, −1 and −2. A level counts here however deep it is, and needn't dope the crystal. Further charges may be stable in r²SCAN. Of the levels that can be compared, (+4/+3) differs most: r²SCAN, HSE06 and DD-RSH-CAM put it 21%, 26% and 25% of the way up their gaps, and differ by 5% of the gap. These results aren't independent: each hybrid starts from r²SCAN's structures and spins and tries no other charge, and r²SCAN takes HSE06's band edges."]}, "run_times": {"this_property": ["Our DFT code, r²SCAN DFPT permittivity and Born charges with their ground state (6 atoms, 200 k-points, further k-points of its own for the field's response): 10 s on 4 vCPUs (AMD EPYC).", "Our DFT code, RPA@r²SCAN dielectric matrix at one q-point with its ground state (6 atoms, 9 k-points, 614 empty bands, 150 eV screening cutoff): 5 s on 4 vCPUs (AMD EPYC).", "Our DFT code, DD-RSH-CAM single point (6 atoms, 147 k-points): 11 s on 16 vCPUs (AMD EPYC).", "Our DFT code, DD-RSH-CAM's screened stand-in single point with band energies (6 atoms, 147 k-points, bands at 5 k-points): 33 s on 16 vCPUs (AMD EPYC).", "Our DFT code, r²SCAN single point (6 atoms, 147 k-points): 3 s on 4 vCPUs (AMD EPYC).", "Our DFT code, HSE06 single point with band energies (6 atoms, 147 k-points, bands at 5 k-points): 23 s on 16 vCPUs (AMD EPYC).", "Our DFT code, r²SCAN single point with band energies (6 atoms, 243 k-points, bands at 4 k-points): 7 s on 4 vCPUs (AMD EPYC).", "Our DFT code, r²SCAN DFPT Γ-point phonons, permittivity and Born charges with their ground state (6 atoms, 200 k-points, further k-points of its own for the field's response): 23 s on 4 vCPUs (Intel Xeon).", "pydefect, finite-size charge corrections, 51 runs: 2 to 3 s each on 4 vCPUs, summing to 2.0 min.", "Its runs, timed or not, include those on the perfect crystal, and the semilocal search for the defect's structures."]}}